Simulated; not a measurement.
{"formula": "Mg3TeO6", "space_group": "R-3", "property": "elastic stiffness", "method": {"name": "r²SCAN, from the stresses under strains of about 1% with the atoms relaxed, at 0 K", "program": "dft", "known_error": "In our tests of r²SCAN on semiconductors and insulators without moments, the bulk modulus was typically 6% from the measured one (167 crystals), and the shear modulus 4%, mostly too high (57)."}, "notes": ["The constants are the independent ones, in Voigt's notation, with x along a and y in the plane of a and b.", "The first three moduli are a polycrystal's, as Hill's means of Reuss's and Voigt's bounds, and they give the sound speeds and the Debye temperature. The hydrostatic bulk modulus is a single crystal's, in the limit of zero pressure. The minimum conductivity is Cahill's estimate of what vibrations alone would carry in the same solid fully disordered, at high temperature, and isn't the crystal's.", "An elastically stable crystal can still have unstable vibrations.", "The values leave out spin–orbit coupling.", "The remaining notes are on the crystal's structure and ground state.", "The gap in r²SCAN is typically 20 to 30% too narrow, by our tests."], "caution": "The crystal's structure or ground state is in some doubt; see the notes after the results.", "structure": {"cell": {"a": 8.6, "c": 10.323}, "sites": [["Mg", "18f", 0.0404, 0.2654, 0.2111], ["Te", "3a", 0, 0, 0], ["Te", "3b", 0, 0, 0.5], ["O", "18f", 0.025, 0.1857, 0.8844], ["O", "18f", 0.0291, 0.2017, 0.4006]], "relaxed_in": "r²SCAN", "starting_structure": "a calculated one from the Materials Project"}, "values": {"bulk_modulus_GPa": 137, "shear_modulus_GPa": 76.9, "young_modulus_GPa": 194, "poisson_ratio": 0.26, "elastically_stable": true, "elastic_constants_GPa": {"C11": 248, "C12": 86.4, "C13": 87.8, "C33": 214, "C44": 85.9, "C14": -6.4, "C15": 25.8}, "density_g_per_cm3": 4.47, "hydrostatic_bulk_modulus_GPa": 137, "bulk_modulus_bounds_GPa": [137, 137], "shear_modulus_bounds_GPa": [73.5, 80.4], "universal_anisotropy_index": 0.48, "bulk_over_shear_modulus": 1.78, "young_moduli_along_x_y_z_GPa": [187, 187, 168], "linear_compressibilities_along_x_y_z_per_TPa": [2.25, 2.25, 2.83], "longitudinal_sound_speed_km_per_s": 7.32, "transverse_sound_speed_km_per_s": 4.15, "mean_sound_speed_km_per_s": 4.61, "debye_temperature_K": 617, "minimum_lattice_thermal_conductivity_W_per_m_K": 1.8}, "measured": ["Measured: Debye temperature 320 K.", "Measured: density 4.47 g/cm³ (rhombohedral Mg3TeO6 type, X-ray density)."], "ground_state": {"method": "r²SCAN", "program": "dft", "energy_above_hull_meV_per_atom": 0, "magnetic_order": "none"}, "notes_on_the_results": {"notes": ["The remaining notes are on the crystal's structure and ground state.", "Learned potentials relaxed some other structures of this formula and put them higher, and DFT didn't calculate them, so one may still be lower."]}, "run_times": {"this_property": ["r²SCAN relaxation in a fixed cell for the elastic constants, 5 runs (20 atoms, 108 k-points): from 5 s (1 step) to 34 s (4 steps) on 16 vCPUs (Intel Xeon), summing to 1.8 min."]}}